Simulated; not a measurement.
{"series": "Core levels after a step on several surfaces: first ZrCp(NMe₂)₃ binds at X–H and loses NMe₂ as HNMe₂; and in this step the grafted group's NMe₂ gives a hydrogen to the central atom and leaves", "what_changes": "the surface", "about": "These values are gathered from the members' own records, and the series may have further members that aren't given here. A pair of members is compared in the methods that have both. The methods disagree on it if two put it in opposite orders, each by more than any stated margin, and it's otherwise too close to tell if one is within that margin. Signs are counted likewise. A percentage is null where the mean size is within the margin. Agreement between methods doesn't show that they're right.", "quantities": [{"quantity": "Zr 3d5/2 binding energy from the clean face's vacuum level, in eV", "methods_and_checks": ["Plane-wave PAW DFT in VASP 6.6.1, as the difference of total energies with and without a core hole, corrected on a surface for the hole's periodic images. Each functional takes the same structure, which r²SCAN+rVV10 in our DFT code relaxed, mostly from a learned potential's proposal. Each element's binding energies are tied to one measured line, so the functionals' agreement on their size shows little, and it's their changes between members that test them. The runs have a frozen core, and on our test molecules r²SCAN's 2p shifts of Al, Si, P and S were on average 6 to 7% larger than all-electron PySCF's, by up to 0.6 eV, and some metals' were off by as large a share or more. A small shift whose initial- and final-state parts nearly cancel can be off by a larger one. A member with unlike atoms of an element gives the sort that its note names. Unless the quantity names an element, that atom can be of another element from one member to the next, as the one that binds comes first. Outside metals each face has its own zero, its vacuum level, so a change of binding energy between faces includes that of their potentials, and spectra wouldn't show it as it stands. Members can differ in their site and coverage, and their own records have the known errors."], "members": [{"member": "hydroxylated monoclinic ZrO₂(-111), with 4.5 bridging OH per nm²", "note": "3d5/2 of Zr in C7H12NZr, bonded to H, N and 5 C, and to 2 O of the surface; its sort is unchecked against measurements", "r²SCAN": 185.42, "HSE06": 185.35, "PBEsol": 185.17}, {"member": "α-cristobalite SiO₂(101) with 4.9 single silanols per nm²", "note": "3d5/2 of Zr in C7H12NZr, bonded to H, N and 5 C, and to O of the surface; its sort is unchecked against measurements", "r²SCAN": 186.61, "HSE06": 186.5, "PBEsol": 186.34}], "agreement": {"margin": 0.1, "all methods": {"on_each_member's_sign": {"agree": 2, "disagree": 0}, "on_each_pair's_order": {"agree": 1, "disagree": 0}}, "HSE06 against r²SCAN": {"on_each_member's_sign": {"agree": 2, "disagree": 0}, "on_each_pair's_order": {"agree": 1, "disagree": 0}, "mean_difference": -0.09, "mean_absolute_difference_as_percent_of_the_mean_size": 0.0, "mean_absolute_difference_in_changes_between_members_as_percent_of_their_mean_size": 3.4}, "PBEsol against r²SCAN": {"on_each_member's_sign": {"agree": 2, "disagree": 0}, "on_each_pair's_order": {"agree": 1, "disagree": 0}, "mean_difference": -0.26, "mean_absolute_difference_as_percent_of_the_mean_size": 0.1, "mean_absolute_difference_in_changes_between_members_as_percent_of_their_mean_size": 1.7}}}, {"quantity": "N 1s binding energy from the clean face's vacuum level, in eV", "methods_and_checks": ["Plane-wave PAW DFT in VASP 6.6.1, as the difference of total energies with and without a core hole, corrected on a surface for the hole's periodic images. Each functional takes the same structure, which r²SCAN+rVV10 in our DFT code relaxed, mostly from a learned potential's proposal. Each element's binding energies are tied to one measured line, so the functionals' agreement on their size shows little, and it's their changes between members that test them. The runs have a frozen core, and on our test molecules r²SCAN's 2p shifts of Al, Si, P and S were on average 6 to 7% larger than all-electron PySCF's, by up to 0.6 eV, and some metals' were off by as large a share or more. A small shift whose initial- and final-state parts nearly cancel can be off by a larger one. A member with unlike atoms of an element gives the sort that its note names. Unless the quantity names an element, that atom can be of another element from one member to the next, as the one that binds comes first. Outside metals each face has its own zero, its vacuum level, so a change of binding energy between faces includes that of their potentials, and spectra wouldn't show it as it stands. Members can differ in their site and coverage, and their own records have the known errors."], "members": [{"member": "hydroxylated monoclinic ZrO₂(-111), with 4.5 bridging OH per nm²", "note": "1s of N in C7H12NZr, bonded to 2 C and Zr, and to Zr of the surface; its sort is unchecked against measurements", "r²SCAN": 402.57, "HSE06": 402.65, "PBEsol": 402.75}, {"member": "α-cristobalite SiO₂(101) with 4.9 single silanols per nm²", "note": "1s of N in C7H12NZr, bonded to 2 C and Zr; its sort is unchecked against measurements", "r²SCAN": 403.61, "HSE06": 403.62, "PBEsol": 403.81}], "agreement": {"margin": 0.1, "all methods": {"on_each_member's_sign": {"agree": 2, "disagree": 0}, "on_each_pair's_order": {"agree": 1, "disagree": 0}}, "HSE06 against r²SCAN": {"on_each_member's_sign": {"agree": 2, "disagree": 0}, "on_each_pair's_order": {"agree": 1, "disagree": 0}, "mean_difference": 0.045, "mean_absolute_difference_as_percent_of_the_mean_size": 0.0, "mean_absolute_difference_in_changes_between_members_as_percent_of_their_mean_size": 6.7}, "PBEsol against r²SCAN": {"on_each_member's_sign": {"agree": 2, "disagree": 0}, "on_each_pair's_order": {"agree": 1, "disagree": 0}, "mean_difference": 0.19, "mean_absolute_difference_as_percent_of_the_mean_size": 0.0, "mean_absolute_difference_in_changes_between_members_as_percent_of_their_mean_size": 1.9}}}, {"quantity": "C 1s binding energy from the clean face's vacuum level, in eV", "methods_and_checks": ["Plane-wave PAW DFT in VASP 6.6.1, as the difference of total energies with and without a core hole, corrected on a surface for the hole's periodic images. Each functional takes the same structure, which r²SCAN+rVV10 in our DFT code relaxed, mostly from a learned potential's proposal. Each element's binding energies are tied to one measured line, so the functionals' agreement on their size shows little, and it's their changes between members that test them. The runs have a frozen core, and on our test molecules r²SCAN's 2p shifts of Al, Si, P and S were on average 6 to 7% larger than all-electron PySCF's, by up to 0.6 eV, and some metals' were off by as large a share or more. A small shift whose initial- and final-state parts nearly cancel can be off by a larger one. A member with unlike atoms of an element gives the sort that its note names. Unless the quantity names an element, that atom can be of another element from one member to the next, as the one that binds comes first. Outside metals each face has its own zero, its vacuum level, so a change of binding energy between faces includes that of their potentials, and spectra wouldn't show it as it stands. Members can differ in their site and coverage, and their own records have the known errors."], "members": [{"member": "hydroxylated monoclinic ZrO₂(-111), with 4.5 bridging OH per nm²", "note": "1s of C in C7H12NZr, bonded to 3 H and N; its sort is unchecked against measurements", "r²SCAN": 290.07, "HSE06": 290.1, "PBEsol": 290.02}, {"member": "α-cristobalite SiO₂(101) with 4.9 single silanols per nm²", "note": "1s of C in C7H12NZr, bonded to H, 2 C and Zr; its sort is unchecked against measurements", "r²SCAN": 290.38, "HSE06": 290.49, "PBEsol": 290.42}], "agreement": {"margin": 0.1, "all methods": {"on_each_member's_sign": {"agree": 2, "disagree": 0}, "on_each_pair's_order": {"agree": 1, "disagree": 0}}, "HSE06 against r²SCAN": {"on_each_member's_sign": {"agree": 2, "disagree": 0}, "on_each_pair's_order": {"agree": 1, "disagree": 0}, "mean_difference": 0.07, "mean_absolute_difference_as_percent_of_the_mean_size": 0.0, "mean_absolute_difference_in_changes_between_members_as_percent_of_their_mean_size": 25.8}, "PBEsol against r²SCAN": {"on_each_member's_sign": {"agree": 2, "disagree": 0}, "on_each_pair's_order": {"agree": 1, "disagree": 0}, "mean_difference": -0.005, "mean_absolute_difference_as_percent_of_the_mean_size": 0.0, "mean_absolute_difference_in_changes_between_members_as_percent_of_their_mean_size": 29.0}}}, {"quantity": "shift from the substrate's own line, of a surface atom that the species has changed, in eV", "methods_and_checks": ["Plane-wave PAW DFT in VASP 6.6.1, as the difference of total energies with and without a core hole, corrected on a surface for the hole's periodic images. Each functional takes the same structure, which r²SCAN+rVV10 in our DFT code relaxed, mostly from a learned potential's proposal. Each element's binding energies are tied to one measured line, so the functionals' agreement on their size shows little, and it's their changes between members that test them. The runs have a frozen core, and on our test molecules r²SCAN's 2p shifts of Al, Si, P and S were on average 6 to 7% larger than all-electron PySCF's, by up to 0.6 eV, and some metals' were off by as large a share or more. A small shift whose initial- and final-state parts nearly cancel can be off by a larger one. A member with unlike atoms of an element gives the sort that its note names. Unless the quantity names an element, that atom can be of another element from one member to the next, as the one that binds comes first. Outside metals each face has its own zero, its vacuum level, so a change of binding energy between faces includes that of their potentials, and spectra wouldn't show it as it stands. Members can differ in their site and coverage, and their own records have the known errors."], "members": [{"member": "hydroxylated monoclinic ZrO₂(-111), with 4.5 bridging OH per nm²", "note": "3d5/2 of surface Zr bonded to 6 O, and to N of the species; its sort is unchecked against measurements", "r²SCAN": -0.07, "HSE06": -0.07, "PBEsol": -0.07}, {"member": "α-cristobalite SiO₂(101) with 4.9 single silanols per nm²", "note": "1s of surface O bonded to Si, and to Zr of the species; its sort is unchecked against measurements", "r²SCAN": -1.24, "HSE06": -1.27, "PBEsol": -1.16}], "agreement": {"margin": 0.1, "all methods": {"on_each_member's_sign": {"agree": 1, "disagree": 0, "too_close_to_tell": 1}, "on_each_pair's_order": {"agree": 1, "disagree": 0}}, "HSE06 against r²SCAN": {"on_each_member's_sign": {"agree": 1, "disagree": 0, "too_close_to_tell": 1}, "on_each_pair's_order": {"agree": 1, "disagree": 0}, "mean_difference": -0.015, "mean_absolute_difference_as_percent_of_the_mean_size": 2.3, "mean_absolute_difference_in_changes_between_members_as_percent_of_their_mean_size": 2.6}, "PBEsol against r²SCAN": {"on_each_member's_sign": {"agree": 1, "disagree": 0, "too_close_to_tell": 1}, "on_each_pair's_order": {"agree": 1, "disagree": 0}, "mean_difference": 0.04, "mean_absolute_difference_as_percent_of_the_mean_size": 6.1, "mean_absolute_difference_in_changes_between_members_as_percent_of_their_mean_size": 6.8}}}]}